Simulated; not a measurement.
{"formula": "C11H11N3O2", "space_group": "Cc", "property": "orbital make-up of the electronic states", "method": {"name": "r²SCAN+rVV10, with Löwdin's projections of the states", "program": "our DFT code", "known_error": "In our tests on 61 crystals, our DFT code and VASP agreed within 0.05 eV on a centre and 1 point on a share nine times in ten, but another choice of orbitals often changes a share by 10 to 60% of itself, and typically moves a centre by 0.1 eV, or by 0.3 for an early metal's d and 0.7 for a metal's p."}, "notes": ["Our DFT code projects the states on free atoms' orbitals, made orthogonal by Löwdin's method, and our own script averages over energy, so counts and shares are approximate.", "A shell's centre is the mean energy of the middle 80% of its filled states, over all its element's atoms, and its marks are the means around their 10% and 90% points. Its count includes its share of the bonds, so a formally empty shell has one too.", "Energies are from the valence-band top, and states are counted down to −12 eV. A shell may have gaps between its marks, so its centre is a mean and needn't be a level. Weight in a distant band can pull a mark far out, and the centre too.", "The shares of the highest filled and the lowest empty state are means over any states that are degenerate with them. Those within 0.3 eV can differ, since a flatter band nearby can outweigh that state.", "The rest of the states lies in shells that aren't named, such as most elements' outer s, or in no orbital, as between the atoms.", "The remaining notes are on the crystal's structure and ground state.", "In a crystal of molecules, the gap in r²SCAN+rVV10 was typically 35 to 45% narrower than by G₀W₀ in our tests."], "caution": "Some of these results are doubtful; see the notes after them.", "structure": {"cell": {"a": 22.472, "b": 5.511, "c": 8.043, "beta": 90.75}, "sites": [["C", "4a", 0, 0.0341, 0], ["C", "4a", 0.0055, 0.4142, 0.8487], ["C", "4a", 0.0567, 0.0735, 0.0635], ["C", "4a", 0.0613, 0.4534, 0.9158], ["C", "4a", 0.0883, 0.2852, 0.0239], ["C", "4a", 0.1467, 0.3446, 0.097], ["C", "4a", 0.1778, 0.1578, 0.2061], ["C", "4a", 0.236, 0.2519, 0.2791], ["C", "4a", 0.3102, 0.4471, 0.0894], ["C", "4a", 0.3473, 0.1255, 0.993], ["C", "4a", 0.4737, 0.2954, 0.3919], ["H", "4a", 0.0761, 0.062, 0.6458], ["H", "4a", 0.0852, 0.3815, 0.3877], ["H", "4a", 0.1487, 0.1092, 0.309], ["H", "4a", 0.1845, -0.0115, 0.1374], ["H", "4a", 0.2306, 0.4369, 0.3234], ["H", "4a", 0.2506, 0.1392, 0.3831], ["H", "4a", 0.2995, 0.3663, 0.6181], ["H", "4a", 0.3741, 0.0024, 0.9209], ["H", "4a", 0.3958, 0.4567, 0.3844], ["H", "4a", 0.4755, 0.3724, 0.0333], ["H", "4a", 0.4851, 0.0442, 0.764], ["O", "4a", 0.1701, 0.4569, 0.5739], ["O", "4a", 0.4194, 0.3237, 0.3264], ["N", "4a", 0.2837, 0.2563, 0.1588], ["N", "4a", 0.3071, 0.0478, 0.0988], ["N", "4a", 0.3506, 0.3703, 0.9825]], "relaxed_in": "r²SCAN+rVV10", "starting_structure": "a measured one from the Crystallography Open Database"}, "values": {"filled_shells": {"C 2p": {"electrons_per_atom": 2.7, "centre_eV": -4.94, "lower_mark_eV": -9.3, "upper_mark_eV": -1.0}, "H 1s": {"electrons_per_atom": 0.7, "centre_eV": -5.85, "lower_mark_eV": -9.7, "upper_mark_eV": -3.1}, "O 2p": {"electrons_per_atom": 4.6, "centre_eV": -3.74, "lower_mark_eV": -8.0, "upper_mark_eV": -0.4}, "N 2p": {"electrons_per_atom": 3.3, "centre_eV": -4.54, "lower_mark_eV": -10.3, "upper_mark_eV": -1.5}}, "shares_within_0.3_eV_of_the_valence_band_top_percent": {"C 2p": 66, "O 2p": 32, "N 2p": 1, "the rest": 1}, "shares_within_0.3_eV_of_the_conduction_band_bottom_percent": {"C 2p": 69, "O 2p": 23, "H 1s": 4, "the rest": 4}, "shares_of_the_highest_filled_state_percent": {"C 2p": 65, "O 2p": 33, "N 2p": 1, "the rest": 1}, "shares_of_the_lowest_empty_state_percent": {"C 2p": 68, "O 2p": 24, "H 1s": 4, "the rest": 3}}, "ground_state": {"method": "r²SCAN+rVV10", "program": "our DFT code", "energy_above_hull_meV_per_atom": 219, "magnetic_order": "none"}, "notes_on_the_results": {"notes": ["What a shell has below the lowest energy that is counted, as in the 2s bands of N, O and F, is left out, so its count can be short. That limit may run through a band here, so the marks and centres of N 2p may depend on it.", "The remaining notes are on the crystal's structure and ground state.", "Its volume ends 6% smaller than in the measured structure from which it began. The calculation leaves out thermal and zero-point expansion."]}, "run_times": {"this_property": ["Our DFT code, r²SCAN+rVV10 single point with density of states (54 atoms, 75 k-points, 847-point k-mesh for the density of states): 3.7 min on 16 vCPUs (AMD EPYC)."]}}